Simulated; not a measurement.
{"formula": "Sc2SeS2", "space_group": "Immm", "property": "pair of antisites", "of": {"defect": "S and Se on each other's sites", "charge": 0}, "method": {"name": "r²SCAN supercell, relaxed in a fixed cell", "program": "dft", "known_error": "It wasn't checked against measurement; in our tests larger cells changed it by up to 0.52 eV, and may change it by more where the two atoms aren't neighbours or leave their sites."}, "notes": ["Two nearby atoms of unlike elements, from among S and Se, were exchanged in a supercell of 60 atoms that repeats every 10.2 Å, and all atoms were relaxed in the fixed cell.", "Only the neutral defect was calculated, though in a crystal with a gap a charged one may cost less.", "The remaining notes are on the crystal's structure and ground state.", "The gap in r²SCAN is typically 20 to 30% too narrow, by our tests."], "values": {"energy_to_exchange_two_nearby_atoms_eV": 0.17}, "structure": {"cell": {"a": 3.765, "b": 5.112, "c": 11.86}, "sites": [["Sc", "4i", 0, 0, 0.1631], ["Se", "2b", 0, 0.5, 0.5], ["S", "4j", 0.5, 0, 0.3098]], "relaxed_in": "r²SCAN", "starting_structure": "a calculated one, made by putting other elements into a structure from the Materials Project or the Crystallography Open Database and relaxing it with the learned potential PET-OMat"}, "ground_state": {"method": "r²SCAN", "program": "dft", "energy_above_hull_meV_per_atom": 13, "magnetic_order": "none"}, "notes_on_the_results": {"notes": ["The cheapest pair is S–Se (3.89 Å), whose exchange takes 0.17 eV.", "The mean distance to the atoms that were nearest to each site goes from 2.57 to 2.66 Å with Se on S's site (4 Sc) and from 2.70 to 2.63 Å with S on Se's site (4 Sc).", "The crystal's gap in r²SCAN is 1.57 eV, and the swap leaves no level deep in it, and no free electrons or holes.", "A learned potential (PET-OMat) gave DFT its first guesses, and found no other low minimum by pushing the atoms around this pair, leaving aside any in which it goes back. Also relaxed: S–Se (3.67 Å), 0.02 eV higher. The relaxation kept any symmetry that the pair has, which may be all that stops its atoms from going back."]}, "run_times": {"this_property": ["The learned potential PET-OMat, relaxations of a supercell with an antisite pair (60 atoms, 2 defect positions): 37 s on 16 vCPUs (AMD EPYC).", "r²SCAN relaxation in a fixed cell, 3 runs (60 atoms, 4 k-points): from 23 s to 33 s (both of those: 4 steps) on 16 vCPUs (Intel Xeon), summing to 87 s.", "r²SCAN single point, 6 runs (60 atoms): from 24 s (4 k-points, spin-polarised) to 2.0 min (3×3×3 k-mesh) on 16 vCPUs, summing to 4.8 min.", "r²SCAN single point, 2 runs (5 atoms): 4 s (48 k-points) and 5 s (324 k-points) on 4 vCPUs (Intel Xeon 6975P-C).", "Together these used 1.8 vCPU-hours.", "Its runs, timed or not, include those on the perfect crystal."]}}